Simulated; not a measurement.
{"formula": "MgMnVS4", "space_group": "Imm2", "property": "magnetic moments under pressure", "method": {"name": "r²SCAN, from cells of slightly less and more volume with the shape and atoms relaxed, at 0 K", "program": "dft", "known_error": "In our tests of r²SCAN on three strongly magnetic metals, the net moment's fall with pressure was within 12% of the measured one in two of them, but three times too small in YFe₂, and in 29 crystals whose d ln m/d ln V was 1 or more, another meta-GGA found no magnetic order in half, and typically differed by a factor of two in the rest."}, "notes": ["The remaining notes are on the crystal's structure and ground state.", "Without a U, r²SCAN can turn an insulating sulfide or selenide with moments into a metal, as r²SCAN did GaV₄S₈ in our tests, though most such metals had no gap in HSE06 either.", "r²SCAN can give a metal moments that are too large, or that the real one lacks, and can choose the wrong order."], "values": {"log_moment_slope_with_log_volume": 0.33, "hydrostatic_bulk_modulus_GPa": 78.5}, "structure": {"cell": {"a": 7.072, "b": 7.233, "c": 10.5}, "sites": [["Mg", "2a", 0, 0, 0], ["Mg", "2b", 0, 0.5, 0.2517], ["Mn", "4d", 0, 0.2457, 0.6134], ["V", "4c", 0.2686, 0, 0.3696], ["S", "4c", 0.235, 0, 0.6028], ["S", "4c", 0.2761, 0, 0.1342], ["S", "4d", 0, 0.2199, 0.3777], ["S", "4d", 0, 0.2606, 0.8547]], "relaxed_in": "r²SCAN", "starting_structure": "a calculated one from the Alexandria database"}, "ground_state": {"method": "r²SCAN", "program": "dft", "energy_above_hull_meV_per_atom": 52, "magnetic_order": "ferromagnetic"}, "notes_on_the_results": {"notes": ["With 2% less and more volume (steps of 0.02 in ln V), and the shape and atoms relaxed, in the same magnetic order, the pressure changes by +1.64 and −1.50 GPa, which is a bulk modulus of 78.5 GPa. Each 1% of volume changes a by 0.32%, b by 0.28% and c by 0.40%.", "The integral of the spin density's size, which is 0.96 μB per atom, changes by −0.67% when squeezed and by +0.66% when stretched, so d ln m/d ln V is 0.33. The net moment doesn't change."]}, "run_times": {"this_property": ["r²SCAN relaxation in a fixed cell, 6 runs (14 atoms, 7×7×7 k-mesh, spin-polarised): from 32 s (2 steps) to 2.1 min (5 steps) on 16 vCPUs (Intel Xeon), summing to 8.2 min."]}}